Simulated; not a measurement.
{"formula": "Er5Ga3", "space_group": "P6_3/mcm", "property": "magnetic moments under pressure", "method": {"name": "r²SCAN, from cells of slightly less and more volume with the shape and atoms relaxed, at 0 K", "program": "our DFT code", "known_error": "In our tests of r²SCAN on three strongly magnetic metals, the net moment's fall with pressure was within 12% of the measured one in two of them, but three times too small in YFe₂, and in 29 crystals whose d ln m/d ln V was 1 or more, another meta-GGA found no magnetic order in half, and typically differed by a factor of two in the rest; none of those tests used our PAW files with 4f in the core."}, "notes": ["The remaining notes are on the crystal's structure and ground state.", "A real form can lie above another if it is made at high pressure or temperature. DFT can also misrank two forms, as r²SCAN puts rutile above anatase, and hcp Co above bcc.", "Er is calculated as trivalent, with its 4f electrons held in the core, so their moment and levels are left out. Its PAW file is pslibrary's, regenerated with an added f projector that was set by agreement with VASP."], "caution": "Some of these results are doubtful; see the notes after them.", "structure": {"cell": {"a": 8.491, "c": 6.454}, "sites": [["Er", "4d", "1/3", "2/3", 0], ["Er", "6g", 0.2538, 0, 0.25], ["Ga", "6g", 0.6068, 0, 0.25]], "relaxed_in": "r²SCAN", "starting_structure": "a measured one from the Crystallography Open Database"}, "values": {"log_moment_slope_with_log_volume": null, "hydrostatic_bulk_modulus_GPa": 63.3}, "ground_state": {"method": "r²SCAN", "program": "our DFT code", "energy_above_hull_meV_per_atom": 32, "magnetic_order_without_4f_moments": "ferromagnetic", "kind_of_order_is_decided_in_this_method": false}, "notes_on_the_results": {"notes": ["With 2% less and more volume (steps of 0.02 in ln V), and the shape and atoms relaxed, in the same magnetic order, the pressure changes by +1.31 and −1.22 GPa, which is a bulk modulus of 63.3 GPa. Each 1% of volume changes a by 0.29% and c by 0.42%.", "The integral of the spin density's size, which is 0.11 μB per atom, changes by −0.55% when squeezed and by −1.70% when stretched. Those make no single slope, as where the spin state changes. The squeezed side alone gives a d ln m/d ln V of 0.27 and the stretched side −0.85, and neither counts as a result.", "Its elastic constants didn't settle whether the structure is mechanically stable, and these results are for it with its symmetry kept.", "The remaining notes are on the crystal's structure and ground state.", "Another structure of this formula, one built by analogy with a form of Ho₅Ga₃, in space group P4/ncc, lies 20 meV per atom below the crystal.", "The magnetic order is undecided, since a rougher run with opposed spins, which are slight within the atomic spheres, ended near or below parallel spins and wasn't followed up. DFT often gives a metal weak moments, outside its 4f shells, that the real one lacks, so this one's may not be real. In the real crystal, ordered 4f spins can induce such weak moments, and set their order."]}, "run_times": {"this_property": ["Our DFT code, r²SCAN relaxation in a fixed cell, 5 runs (16 atoms, 288 k-points, spin-polarised): from 40 s (1 step) to 2.6 min (4 steps) on 16 vCPUs (AMD EPYC), summing to 6.5 min."]}}